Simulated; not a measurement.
{"step": "BCl* → B* + Cl*", "face": "Ru(0001)", "about": "Part of a network of reactions for the thermal atomic layer deposition of Ru on itself. The slab was cut from the crystal at rev-vdW-DF2's lattice (a = 2.711, c = 4.276 Å), and is 6.4 Å thick, with its lowest 50% of atoms held. In rev-vdW-DF2's tests of this slab with Cl, CO and an adatom, a finer k-mesh than the energies' moved an energy of adsorption by up to 0.01 eV (0.5%), a wider cell (where the site was the same) by 0.01 eV (0.6%), and more held layers by 0.07 eV (3.3%), where the percentages are of those energies' mean size.", "method": "Plane-wave PAW DFT in our DFT code. rev-vdW-DF2 made the structures and vibrations, from starts that learned potentials proposed, and r²SCAN+rVV10, optB88-vdW and RPBE are single points on those structures. optB88-vdW is close kin to rev-vdW-DF2, so their agreement shows little, and RPBE has no dispersion, so it binds large fragments too weakly. A star marks what is adsorbed. Each fragment is alone in its cell on a clean face, where a film that grows is crowded and rough. Energies are electronic, with no zero-point energy unless they say so. The slab is Ru64, with its lowest 32 atoms held, in a cell of 1.02 nm² by 22.5 Å, with a dipole correction. Its k-mesh is 2×2 shifted for structures and 3×3 shifted for energies, which are extrapolated from a Gaussian smearing of 0.2 eV. Each energy had a search for lower electronic states. rev-vdW-DF2's also tested for a magnet, and the other methods have spin only where it found one. Wavenumbers are with the slab held still, so by the reduced mass the stretch of a bond to one of its atoms is too low, by up to about half where that atom is much the lighter. Reactants and products are each at their lowest found, and apart, from runs that aren't among those timed here. Atoms count as bonded within 1.22 times the sum of their covalent radii plus 0.1 Å, and hollows of different stacking aren't told apart.", "search": "The learned potential PET-MAD began 18 scans and 40 guesses with the bonds half made, and refined the lowest, which it also tried at 24 other places. Another learned potential climbed from 32 copies of the lowest tops. DFT tried 4 of the lowest paths, and a lower one may exist. Moves between sites and conformers are taken to be faster than the step. One calculator jumped between all these structures, which is the likely cause of any warning on its trajectory's energy.", "known_errors": ["Against 15 barriers of small molecules on Ru, Rh, Ir and NiAl, derived from measurements (three are those of functionals that match molecular beams, one of them RPBE), the mean absolute error was 0.41 eV (46% of the mean size) in rev-vdW-DF2, 0.50 (55%) in r²SCAN+rVV10, 0.35 (39%) in optB88-vdW and 0.16 (18%) in RPBE. On average rev-vdW-DF2 put the 7 from the gas 0.56 eV (77%) too low, the 5 splittings on the surface 0.29 eV (31%) too low and the 3 recombinations 0.28 eV (22%) too high. In rev-vdW-DF2, 29 differences between them of over 0.2 eV (0.87 on average) were 58% off, and 86% had the right sign. So rev-vdW-DF2 missed our pass mark (0.2 eV and 25%, with differences under 50% off and 85% right in sign). RPBE met it. Trends between faces are barely tested. No measured case had a halogen, a precursor or a large ligand, or was on Mo or a silicide.", "A random 162 steps were searched again on PET-MAD alone, about three times as hard and from another seed. In rev-vdW-DF2 its top was over 0.1 eV lower (about 14% of a typical barrier) in 24, and that much higher in 11. Only 10 of the lower ones were converged saddles that lead to the products, and those were at most 0.5 eV lower.", "As a test of the program alone, VASP made r²SCAN+rVV10 single points on the same structures for 1099 steps of smaller fragments without spin. Its barriers differed from our DFT code's by a mean 0.004 eV (0.6% of their mean size), and by at most 0.03."], "outcome": "The top is a saddle that was converged on DFT's forces, with a negative curvature along its mode. DFT relaxations from its two sides gave the structures before and after it. Those could stop at 0.05 eV/Å, so either may be a shelf and no true minimum.", "top_above_the_reactants_eV": {"rev-vdW-DF2": 0.61, "r²SCAN+rVV10": 0.53, "optB88-vdW": 0.67, "RPBE": 0.89, "range": "0.36 eV, 53% of their mean size (0.14 eV without RPBE)"}, "reaction_energy_eV": {"rev-vdW-DF2": -0.36, "r²SCAN+rVV10": -0.54, "optB88-vdW": -0.28, "RPBE": -0.01, "range": "0.53 eV, 178% of their mean size (0.26 eV without RPBE)", "signs": "too near zero to tell"}, "rates": {"about": "By transition-state theory, at kT/h over the highest in free energy of the top and the two sides, with no tunnelling, diffusion or count of equivalent paths. Where two fragments meet, a constant is per site, and is to be multiplied by both coverages. The adsorbate's atoms vibrate harmonically on a rigid slab, with imaginary modes and those under 50 cm⁻¹ raised to that, which understates the entropy of what is loosely bound.", "°C": [200, 300, 400], "forward": {"rev-vdW-DF2_zero_point_change_to_the_top_eV": -0.01, "rev-vdW-DF2_prefactor_over_the_top_at_300_°C_per_s": "1.4e+12", "log10_rate_constant_per_s": {"rev-vdW-DF2": [5.8, 6.9, 7.7], "r²SCAN+rVV10": [6.6, 7.6, 8.3], "optB88-vdW": [5.1, 6.4, 7.2], "RPBE": [2.8, 4.5, 5.6], "range": [3.8, 3.1, 2.7], "range_without_RPBE": [1.5, 1.2, 1.1]}}, "backward": {"rev-vdW-DF2_zero_point_change_to_the_top_eV": -0.02, "rev-vdW-DF2_prefactor_over_the_top_at_300_°C_per_s": "7.3e+12", "log10_rate_constant_per_s": {"rev-vdW-DF2": [2.8, 4.5, 5.8], "r²SCAN+rVV10": [1.6, 3.6, 5.0], "optB88-vdW": [2.9, 4.7, 5.9], "RPBE": [3.5, 5.1, 6.3], "range": [1.9, 1.5, 1.3], "range_without_RPBE": [1.3, 1.1, 0.9]}}}, "in_rev-vdW-DF2": {"apart": {"BCl*": "B to 3 Ru", "B*": "B to 3 Ru", "Cl*": "Cl to 3 Ru"}, "along_the_path": {"before": {"eV_against_the_top_on_the_structures_mesh": -0.62, "parting_B1–Cl2_Å": 1.75, "bonded": "B to 3 Ru"}, "top": {"eV_against_the_top_on_the_structures_mesh": 0.0, "parting_B1–Cl2_Å": 2.2, "bonded": "B to 3 Ru; Cl to 2 Ru"}, "after": {"eV_against_the_top_on_the_structures_mesh": -0.65, "parting_B1–Cl2_Å": 3.17, "bonded": "B to 3 Ru; Cl to 3 Ru"}}, "at_the_top": {"bonds_to_the_slab_Å": {"B1–Ru(s)": [2.02, 2.03, 2.08], "Cl2–Ru(s)": [2.47, 2.68]}, "own_bonds_Å": {"B1–Cl2": 2.2}, "bader_charge_e": -0.26, "bader_charges_e": {"B1": 0.15, "Cl2": -0.42}, "work_function_eV": {"clean": 5.3, "with_it": 5.29}, "d_band_centre_of_the_bonded_atoms_when_clean_eV": -1.46, "largest_move_of_a_slab_atom_Å": 0.15, "wavenumbers_cm-1": "151i 73 218 371 434 511", "structure_Å": "B1 0.00 0.00 1.22; Cl2 -1.10 1.62 2.23; Ru(s) -1.41 -0.83 0.03; Ru(s) 1.49 -0.77 0.07; Ru(s) 0.06 1.72 0.05; Ru(s) -2.65 1.63 0.04"}}, "run_times": ["a search for a fragment's poses with the learned potential PET-MAD (66 atoms): 114 s on 16 vCPUs (Intel Xeon).", "a search for a step's saddles with the learned potential PET-MAD (66 atoms): 371 s on 16 vCPUs (AMD EPYC).", "rev-vdW-DF2 search for a saddle and its ends in our DFT code, with the learned potential PET-MAD choosing the steps, 2 runs (66 atoms): 489 to 1,102 s each on 16 vCPUs (AMD EPYC, Intel Xeon).", "rev-vdW-DF2 relaxation of a slab in our DFT code (64 atoms): 29 s on 16 vCPUs (AMD EPYC).", "rev-vdW-DF2 single point on a slab in our DFT code, with a search for lower electronic states, 3 runs (64 to 66 atoms): 16 to 540 s each on 16 vCPUs (AMD EPYC, Intel Xeon).", "r²SCAN+rVV10 single point on a slab in our DFT code, with a search for lower electronic states, 2 runs (64 to 66 atoms): 130 to 474 s each on 16 vCPUs (AMD EPYC, Intel Xeon).", "optB88-vdW single point on a slab in our DFT code, with a search for lower electronic states, 2 runs (64 to 66 atoms): 32 to 262 s each on 16 vCPUs (AMD EPYC, Intel Xeon).", "RPBE single point on a slab in our DFT code, with a search for lower electronic states, 2 runs (64 to 66 atoms): 24 to 48 s each on 16 vCPUs (AMD EPYC, Intel Xeon).", "searches for saddles and their ends with a learned potential, and not DFT (66 atoms): 16 s on one shared H100.", "rev-vdW-DF2 force constants of an adsorbate by finite differences in our DFT code (66 atoms): 135 s on 16 vCPUs (AMD EPYC)."]}